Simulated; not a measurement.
{"formula": "PtP2", "space_group": "Pa-3", "property": "lattice thermal conductivity", "of": {"temperature_K": 600}, "method": {"name": "the phonons' Boltzmann equation with three-phonon, four-phonon and isotope scattering, and wave-like tunnelling between branches, on forces from r²SCAN", "program": "The DFT code, phono3py 4.13 and FourPhonon 1.3, with our own scripts for the force constants", "known_error": "In our test of r²SCAN near 300 K on 44 crystals that are bonded in three dimensions, it lay typically 13% above single crystals' measured values and 50% above polycrystals', and one in ten was off by a factor of 2."}, "notes": ["The conductivity is a mean over directions, for the perfect lattice as it is at 0 K, whether or not that survives to this temperature.", "The force constants were fitted to the forces in 62 randomly displaced supercells, with Born charges found by perturbation theory with r²SCAN.", "The strongest bonds set the cubic forces' share, which says little of a loosely held atom.", "The carriers' medians are weighted by the heat that each mode carries, and that of the free path needn't be the product of the other two. These medians follow whichever modes still carry the heat, so more scattering can raise them.", "Branches are counted from the lowest at each wavevector.", "The phonons' mesh has 729 wavevectors, and a listed mode's share of the heat is that of all its equivalent wavevectors together. The modes nearest Γ also stand for the longer waves that the mesh misses, so their shares, and those of the lowest frequencies, depend on the mesh.", "Tunnelling between branches is in the conductivity, and is left out of the shares of the heat and of the medians.", "The grains' walls are taken to scatter every phonon.", "Wavevectors q are in the reciprocal axes of the conventional cell.", "The values leave out spin–orbit coupling.", "The remaining notes are on the crystal's structure and ground state.", "The gap in r²SCAN is typically 20 to 30% too narrow, by our tests."], "caution": "The crystal's structure or ground state is in some doubt; see the notes after the results.", "structure": {"cell": {"a": 5.725}, "sites": [["Pt", "4a", 0, 0, 0], ["P", "8c", 0.39, 0.39, 0.39]], "relaxed_in": "r²SCAN", "starting_structure": "a measured one from the Crystallography Open Database"}, "values": {"conductivity_W_per_m_K": 29, "isotopically_pure_conductivity_W_per_m_K": 29, "conductivity_in_100_nm_grains_W_per_m_K": 14, "frequency_below_which_heat_is_carried_in_100_nm_grains_cm-1": {"50%": 109, "90%": 172}, "percent_of_heat_by_the_lowest_three_branches_in_100_nm_grains": 62, "lattice_thermal_diffusivity_mm2_per_s": 11, "isochoric_heat_capacity_MJ_per_m3_K": 2.52, "heat_carriers": {"median_free_path_nm": 110, "median_speed_km_per_s": 3.2, "median_lifetime_ps": 34, "percent_of_heat_capacity_that_carries_half_the_heat": 2.2}, "frequency_below_which_heat_is_carried_cm-1": {"50%": 93, "90%": 155}, "percent_of_heat_by_frequency_cm-1": {"0 to 40": 7, "40 to 60": 20, "60 to 80": 12, "80 to 100": 17, "100 to 120": 19, "120 to 140": 8, "140 to 160": 8, "160 to 180": 3, "over 180": 5}, "percent_of_heat_by_branch": {"1": 30, "2": 21, "3": 25, "4": 6, "5": 3, "6": 1, "7 to 36": 15}, "modes_that_carry_the_most_heat": [{"branch": 3, "at": "q = (1/9, 1/9, 0)", "equivalent_wavevectors": 12, "frequency_cm-1": 56, "speed_km_per_s": 5.8, "lifetime_ps": 64, "percent_of_heat": 4.4}, {"branch": 3, "at": "q = (1/9, 0, 0)", "equivalent_wavevectors": 6, "frequency_cm-1": 44, "speed_km_per_s": 6.6, "lifetime_ps": 79, "percent_of_heat": 4.0}, {"branch": 2, "at": "q = (1/9, 0, 0)", "equivalent_wavevectors": 6, "frequency_cm-1": 22, "speed_km_per_s": 3.4, "lifetime_ps": 190, "percent_of_heat": 2.6}, {"branch": 3, "at": "q = (2/9, 1/9, 1/9)", "equivalent_wavevectors": 24, "frequency_cm-1": 93, "speed_km_per_s": 5.0, "lifetime_ps": 33, "percent_of_heat": 2.5}, {"branch": 1, "at": "q = (1/9, 0, 0)", "equivalent_wavevectors": 6, "frequency_cm-1": 22, "speed_km_per_s": 3.4, "lifetime_ps": 170, "percent_of_heat": 2.2}, {"branch": 3, "at": "q = (1/9, 1/9, 1/9)", "equivalent_wavevectors": 8, "frequency_cm-1": 66, "speed_km_per_s": 5.5, "lifetime_ps": 61, "percent_of_heat": 2.2}, {"branch": 1, "at": "q = (1/9, 1/9, 0)", "equivalent_wavevectors": 12, "frequency_cm-1": 31, "speed_km_per_s": 3.4, "lifetime_ps": 94, "percent_of_heat": 2.2}, {"branch": 3, "at": "q = (2/9, 2/9, 1/9)", "equivalent_wavevectors": 24, "frequency_cm-1": 108, "speed_km_per_s": 4.4, "lifetime_ps": 36, "percent_of_heat": 2.1}], "heat_capacity_weighted_anharmonic_linewidth_percent_of_frequency": 0.35, "cubic_forces_at_classical_thermal_displacements_percent_of_harmonic": 14, "four_phonon_percent_of_heat_carrying_phonons_scattering": 7, "tunnelling_percent_of_conductivity": 1}, "ground_state": {"method": "r²SCAN", "program": "dft", "energy_above_hull_meV_per_atom": 0, "magnetic_order": "none"}, "notes_on_the_results": {"notes": ["The conductivity would be 9% higher without four-phonon scattering, and 3% lower in the relaxation-time approximation.", "Our own correction for the longest sound waves, which phono3py's mesh samples poorly, gives 8% of the conductivity.", "By the fitted force constants, the lowest optical mode at Γ is 129 cm⁻¹, with 90% of its kinetic energy on Pt and 10% on P; and the lowest mode of the waves that double the cell, at X, is 93 cm⁻¹, moving the atoms mostly across the wavevector, with 81% of its kinetic energy on Pt and 19% on P.", "A separate calculation of its harmonic spectrum, by frozen waves, found no imaginary mode at its own wavevectors.", "The remaining notes are on the crystal's structure and ground state.", "Learned potentials relaxed some other structures of this formula and put them higher, and DFT didn't calculate them, so one may still be lower."]}, "run_times": {"this_property": ["Drawing of randomly displaced supercells: 1 s on 4 vCPUs (Intel Xeon).", "r²SCAN single point, 48 runs: from 8 s (48 atoms, 12 k-points) to 20 s (60 atoms, 16 k-points) on 16 vCPUs (AMD EPYC), summing to 10 min.", "r²SCAN single point, 18 runs: from 16 s (36 atoms, 2×2×2 k-mesh) to 37 s (36 atoms, 12 k-points) on 4 vCPUs (AMD EPYC), summing to 6.8 min.", "r²SCAN DFPT permittivity and Born charges with their ground state (12 atoms, 5×5×5 k-mesh, 8×8×8 k-mesh for the density and further k-points of its own for the field's response): 30 s on 16 vCPUs (AMD EPYC).", "phono3py and FourPhonon, phonon Boltzmann transport with three-phonon scattering and randomly sampled four-phonon processes, after a fit of force constants to given forces (12 atoms, 729 three-phonon q-points): 84 s on 16 vCPUs (Intel Xeon).", "Together these used 3.6 vCPU-hours."]}}